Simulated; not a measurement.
{"material": "amorphous SiO₂/largely crystalline HfO₂ with an oxide layer of 50% Be and 50% In", "family": "dipole layers between amorphous silica and largely crystalline hafnia", "design": {"dopant": "Be", "codopant": "In", "share": 50}, "added_cations_1e14_per_cm2": {"Be": 3.63, "In": 3.63}, "method": "Learned potentials made this structure. NEP89 quenched the two films, and PET-MAD relaxed them, and then, with every mass set to 25 u, melted the middle of the stack at 5000 K, held it at 3200 K for 4.5 ps, cooled it to 1400 K in 9 ps and then to 100 K, and relaxed it. r²SCAN at 500 eV (PAW, Γ point, dipole correction) then relaxed it for up to 12 steps, towards 0.12 eV/Å. Atoms tagged 0 stayed where the potentials put them, and those tagged 2 moved as one body. The undoped stacks' and crystalline oxides' values were calculated beforehand in the DFT code, with the same PAW files. A threshold shift is the vacuum step of a blank, which is the same stack with a layer of HfO₂, less this stack's.", "check_against_measurements": "This method missed its check: for six elements, differences between mean shifts were 0.32 V off, where 0.25 was allowed and predicting no change gives 0.44. That supports a large change's direction, and not its size. The other quantities are unchecked. No measured shift was compared for Be. No measured shift was compared for In.", "limits": "There is no silicon channel, gate metal or fixed charge, and the layer was put at the interface by hand. The potentials have no explicit long-range electrostatics. PET-MAD's energies favour large dipoles more than r²SCAN's do, so it probably exaggerates differences between layers. The slab's free faces can set its gap. The melt's height is fixed by an assumed volume for each oxide, which the added thickness mostly repeats.", "note": "This is one small glass. Its step scatters from glass to glass by 0.6 to 1.2 V, depending on the layer, so only the mean of many is a prediction. A state's shares are as the DFT code divides it among the atoms, and another division would give other shares.", "zero_of_the_shifts": "The blank only adds HfO₂ to HfO₂, which should shift nothing, yet its vacuum step lies 0.26 ± 0.05 V from that of the stack with no layer, for an unknown cause. So the zero of these shifts is unsure by about that much, and those from the blank were mostly more negative than the measured ones. This layer's mean shift is negative from the blank and positive from the stack with no layer, so the calculation doesn't show which way it moves a threshold.", "threshold_shift_of_all_cells_V": {"mean": -0.078, "standard_error": 0.077, "cells": 125, "mean_from_the_stack_with_no_layer": 0.182}, "r2SCAN": {"vacuum_step_hafnia_less_silica_eV": -1.454, "slab_gap_eV": 3.161, "highest_filled_state_shares": {"Si": 0.01, "O": 0.94, "Hf": 0.04, "In": 0.01, "Be": 0.0}, "lowest_empty_state_shares": {"Si": 0.04, "O": 0.53, "Hf": 0.03, "In": 0.39, "Be": 0.01}, "threshold_shift_V": -0.387, "largest_force_left_eV_per_angstrom": 0.11, "dopants": {"Be": {"effective_coordination_number": 3.12, "oxygen_bond_angstrom": 1.574, "share_of_its_oxygens_on_Si": 0.23, "share_of_its_oxygens_on_Hf": 0.77}, "In": {"effective_coordination_number": 4.52, "oxygen_bond_angstrom": 2.125, "share_of_its_oxygens_on_Si": 0.36, "share_of_its_oxygens_on_Hf": 0.64}}, "Si_O_Si_bridges": 42, "oxygens_on_one_Si": 12, "O_O_bonds": 0}, "structure_from_the_learned_potentials": {"cell_angstrom": [10.5, 10.5, 28.0], "elements": "Si O O O O Si Si O O O Si O Si O O Si Si O Si Si O O O O O O O Si O O Si O O O O O O O Si O Si Si O O Si O Si O O O O Si O O O O Si O O O Si O O Si O O Si O O Si Si Si O O O O Hf O O Hf Hf O O O O O Hf O O O O O Hf O O O Hf O O O O O O Hf O O Hf Hf Hf O O O O O Hf O O Hf Hf Hf O O Hf O O Hf O O O O Hf Hf O O Hf O Hf O Hf Hf O Hf Hf O In O O O In In O Be O In O O O Be O O Be Be", "tags": "111110100100100011010101010011010011110010011010100100100001111001011011112111211211121112121122212211112122121221111112222221212122112222122222111111111111111111", "positions_angstrom": [[7.814, 5.289, 14.119], [5.791, 0.342, 13.653], [3.106, 8.281, 11.221], [0.298, 4.163, 15.361], [6.995, 6.342, 13.226], [1.683, 9.349, 5.745], [9.0, 7.182, 9.36], [3.358, 4.165, 8.341], [4.925, 0.256, 5.503], [9.084, 8.792, 9.809], [9.61, 0.079, 5.93], [5.833, 0.377, 7.97], [3.241, 1.786, 11.16], [0.012, 7.313, 8.622], [5.95, 8.423, 5.173], [5.747, 9.278, 8.239], [8.264, 1.763, 9.82], [1.934, 2.753, 11.174], [7.364, 8.308, 6.017], [4.856, 1.706, 13.717], [2.105, 6.207, 7.588], [10.381, 4.57, 11.61], [8.967, 1.576, 5.751], [9.186, 6.253, 14.462], [4.511, 8.769, 7.294], [5.277, 8.895, 9.716], [7.072, 8.589, 7.601], [4.584, 9.181, 5.7], [8.437, 3.161, 10.614], [2.782, 0.323, 11.61], [1.116, 0.447, 8.05], [4.459, 2.221, 12.2], [8.209, 4.13, 6.442], [3.106, 8.949, 5.022], [9.897, 2.221, 12.61], [2.26, 9.157, 13.582], [9.502, 0.763, 10.263], [3.411, 1.617, 14.474], [8.014, 2.541, 6.674], [8.266, 6.064, 8.342], [10.443, 5.786, 15.532], [0.682, 6.831, 7.217], [0.907, 7.991, 6.138], [0.528, 9.301, 11.632], [7.124, 7.148, 11.849], [1.533, 2.036, 8.035], [9.221, 3.506, 11.994], [8.243, 2.182, 8.245], [1.83, 5.213, 10.242], [2.145, 10.183, 7.057], [6.48, 2.259, 6.266], [2.17, 9.377, 12.013], [10.131, 0.107, 7.487], [10.202, 5.732, 6.561], [9.643, 6.01, 16.921], [7.892, 6.78, 5.848], [8.597, 5.654, 6.792], [3.987, 2.076, 7.075], [8.492, 9.428, 5.61], [7.722, 8.582, 12.428], [1.46, 4.271, 11.52], [3.864, 6.533, 9.422], [6.962, 0.982, 10.407], [5.31, 1.259, 6.707], [0.48, 10.253, 5.051], [3.687, 1.861, 9.609], [3.064, 2.584, 8.273], [1.134, 10.139, 9.426], [8.226, 6.65, 10.734], [2.675, 5.5, 8.908], [4.388, 7.687, 10.421], [10.272, 9.832, 10.272], [0.039, 0.18, 19.346], [5.865, 0.632, 16.837], [1.859, 9.318, 21.164], [3.615, 2.614, 18.9], [7.311, 0.898, 15.385], [8.654, 0.235, 13.759], [8.858, 9.318, 21.163], [1.879, 1.498, 18.757], [1.837, 6.634, 18.917], [3.61, 8.992, 22.977], [3.644, 5.32, 19.337], [7.106, 0.114, 19.278], [7.14, 5.916, 19.135], [1.855, 1.346, 20.963], [3.197, 6.495, 15.548], [0.119, 5.494, 19.409], [4.518, 7.61, 14.729], [5.358, 4.067, 21.163], [7.139, 2.723, 18.896], [8.859, 4.07, 21.166], [5.239, 6.746, 18.794], [1.109, 0.505, 17.108], [3.608, 1.3, 22.917], [0.108, 6.552, 22.927], [3.61, 10.431, 21.446], [8.803, 2.271, 15.187], [7.109, 6.55, 22.922], [1.86, 4.07, 21.161], [2.123, 5.686, 17.233], [7.315, 9.325, 15.499], [5.329, 3.28, 17.083], [5.489, 1.712, 18.532], [0.111, 3.74, 22.976], [0.446, 7.964, 18.475], [5.358, 7.846, 22.553], [0.108, 10.433, 21.447], [3.557, 4.168, 17.52], [7.107, 3.741, 22.978], [3.434, 7.911, 18.918], [0.108, 8.994, 22.976], [8.856, 1.347, 20.966], [10.408, 2.636, 18.44], [2.128, 3.262, 14.574], [5.862, 8.498, 18.018], [4.653, 6.027, 17.056], [8.725, 1.628, 18.993], [9.026, 6.578, 18.724], [8.858, 7.847, 22.553], [8.86, 6.598, 20.969], [3.61, 6.55, 22.925], [5.358, 2.595, 22.552], [5.356, 1.346, 20.966], [0.108, 1.3, 22.919], [10.41, 2.317, 16.422], [7.107, 8.992, 22.977], [2.038, 2.84, 16.848], [5.356, 6.594, 20.969], [1.219, 6.634, 15.038], [8.859, 2.595, 22.552], [1.858, 7.848, 22.556], [0.755, 1.53, 14.7], [8.459, 8.526, 18.26], [0.109, 5.185, 21.454], [5.36, 9.317, 21.161], [3.61, 5.184, 21.451], [7.109, 1.299, 22.923], [10.13, 9.532, 17.596], [7.109, 5.182, 21.451], [1.857, 6.598, 20.972], [1.859, 2.595, 22.549], [7.11, 10.433, 21.449], [3.608, 3.741, 22.976], [1.902, 10.214, 15.243], [10.383, 9.144, 15.625], [3.393, 0.088, 19.065], [3.506, 4.498, 15.304], [7.284, 0.082, 12.147], [8.869, 8.587, 14.314], [5.949, 2.53, 14.634], [9.683, 1.535, 13.92], [5.594, 7.117, 11.347], [5.314, 8.975, 15.989], [7.028, 4.808, 15.402], [2.123, 4.463, 12.983], [8.214, 4.141, 13.074], [7.114, 9.27, 18.469], [3.26, 9.234, 16.617], [8.863, 0.762, 17.136], [6.034, 3.707, 15.728], [3.407, 9.279, 18.204]]}, "structure_after_r2SCAN": {"cell_angstrom": [10.5, 10.5, 28.0], "elements": "Si O O O O Si Si O O O Si O Si O O Si Si O Si Si O O O O O O O Si O O Si O O O O O O O Si O Si Si O O Si O Si O O O O Si O O O O Si O O O Si O O Si O O Si O O Si Si Si O O O O Hf O O Hf Hf O O O O O Hf O O O O O Hf O O O Hf O O O O O O Hf O O Hf Hf Hf O O O O O Hf O O Hf Hf Hf O O Hf O O Hf O O O O Hf Hf O O Hf O Hf O Hf Hf O Hf Hf O In O O O In In O Be O In O O O Be O O Be Be", "tags": "111110100100100011010101010011010011110010011010100100100001111001011011112111211211121112121122212211112122121221111112222221212122112222122222111111111111111111", "positions_angstrom": [[7.717, 5.268, 14.089], [5.658, 0.339, 13.628], [3.09, 8.302, 11.222], [0.158, 4.186, 15.328], [6.889, 6.286, 13.173], [1.683, 9.349, 5.745], [8.996, 7.179, 9.359], [3.358, 4.165, 8.341], [4.925, 0.256, 5.503], [9.073, 8.789, 9.798], [9.61, 0.079, 5.93], [5.833, 0.377, 7.97], [3.184, 1.794, 11.144], [0.012, 7.313, 8.622], [5.95, 8.423, 5.173], [5.747, 9.278, 8.239], [8.219, 1.731, 9.808], [1.878, 2.758, 11.133], [7.364, 8.308, 6.017], [4.746, 1.72, 13.693], [2.105, 6.207, 7.588], [10.294, 4.55, 11.504], [8.967, 1.576, 5.751], [9.065, 6.257, 14.422], [4.511, 8.769, 7.294], [5.258, 8.91, 9.716], [7.072, 8.589, 7.601], [4.584, 9.181, 5.7], [8.315, 3.12, 10.627], [2.736, 0.335, 11.611], [1.116, 0.447, 8.05], [4.391, 2.253, 12.177], [8.209, 4.13, 6.442], [3.106, 8.949, 5.022], [9.867, 2.23, 12.582], [2.205, 9.168, 13.578], [9.482, 0.766, 10.246], [3.294, 1.648, 14.43], [8.014, 2.541, 6.674], [8.266, 6.064, 8.342], [10.317, 5.809, 15.494], [0.682, 6.831, 7.217], [0.907, 7.991, 6.138], [0.499, 9.299, 11.62], [7.072, 7.117, 11.82], [1.533, 2.036, 8.035], [9.15, 3.492, 11.963], [8.243, 2.182, 8.245], [1.799, 5.223, 10.222], [2.145, 10.183, 7.057], [6.48, 2.259, 6.266], [2.131, 9.383, 12.007], [10.131, 0.107, 7.487], [10.202, 5.732, 6.561], [9.501, 6.059, 16.873], [7.892, 6.78, 5.848], [8.597, 5.654, 6.792], [3.987, 2.076, 7.075], [8.492, 9.428, 5.61], [7.632, 8.554, 12.418], [1.38, 4.27, 11.473], [3.839, 6.553, 9.408], [6.923, 0.913, 10.357], [5.31, 1.259, 6.707], [0.48, 10.253, 5.051], [3.671, 1.853, 9.608], [3.064, 2.584, 8.273], [1.12, 10.142, 9.426], [8.208, 6.648, 10.728], [2.675, 5.5, 8.908], [4.358, 7.703, 10.407], [10.25, 9.838, 10.263], [-0.195, 0.208, 19.296], [5.71, 0.646, 16.778], [1.642, 9.35, 21.108], [3.437, 2.628, 18.853], [7.202, 0.906, 15.356], [8.533, 0.249, 13.714], [8.64, 9.35, 21.107], [1.702, 1.528, 18.715], [1.633, 6.64, 18.855], [3.392, 9.024, 22.921], [3.436, 5.336, 19.284], [6.903, 0.143, 19.218], [6.935, 5.945, 19.082], [1.637, 1.377, 20.907], [3.068, 6.514, 15.48], [-0.092, 5.522, 19.354], [4.427, 7.606, 14.692], [5.141, 4.098, 21.107], [6.951, 2.746, 18.861], [8.642, 4.102, 21.11], [5.032, 6.783, 18.746], [0.945, 0.515, 17.09], [3.39, 1.331, 22.861], [-0.11, 6.583, 22.871], [3.392, 10.462, 21.39], [8.677, 2.284, 15.119], [6.891, 6.582, 22.866], [1.642, 4.101, 21.105], [1.954, 5.705, 17.164], [7.192, 9.335, 15.473], [5.16, 3.298, 17.03], [5.31, 1.728, 18.478], [-0.107, 3.772, 22.92], [0.263, 7.996, 18.435], [5.14, 7.877, 22.497], [-0.11, 10.464, 21.391], [3.389, 4.185, 17.468], [6.889, 3.772, 22.922], [3.228, 7.927, 18.879], [-0.11, 9.025, 22.92], [8.638, 1.378, 20.91], [10.227, 2.661, 18.396], [1.996, 3.264, 14.541], [5.664, 8.534, 17.971], [4.482, 6.04, 17.012], [8.541, 1.657, 18.943], [8.819, 6.605, 18.666], [8.64, 7.878, 22.497], [8.642, 6.629, 20.913], [3.392, 6.581, 22.869], [5.14, 2.626, 22.496], [5.138, 1.377, 20.91], [-0.11, 1.331, 22.863], [10.256, 2.35, 16.377], [6.889, 9.023, 22.921], [1.88, 2.854, 16.795], [5.138, 6.625, 20.913], [1.083, 6.663, 14.981], [8.641, 2.626, 22.496], [1.64, 7.879, 22.5], [0.616, 1.521, 14.686], [8.262, 8.555, 18.215], [-0.109, 5.216, 21.398], [5.142, 9.348, 21.104], [3.392, 5.215, 21.395], [6.891, 1.33, 22.867], [9.941, 9.552, 17.562], [6.891, 5.214, 21.395], [1.639, 6.629, 20.916], [1.641, 2.626, 22.492], [6.892, 10.464, 21.393], [3.39, 3.772, 22.92], [1.735, 10.206, 15.225], [10.242, 9.17, 15.597], [3.184, 0.096, 19.014], [3.368, 4.507, 15.258], [7.15, 0.046, 12.126], [8.744, 8.586, 14.291], [5.834, 2.546, 14.603], [9.579, 1.532, 13.877], [5.556, 7.083, 11.294], [5.162, 9.025, 15.927], [6.924, 4.796, 15.375], [1.991, 4.466, 12.956], [8.165, 4.125, 13.06], [6.919, 9.307, 18.399], [3.102, 9.232, 16.572], [8.678, 0.788, 17.084], [5.889, 3.724, 15.687], [3.229, 9.286, 18.153]]}, "run_times": ["melt and quench of 2 cells with the learned potential PET-MAD, 64 runs (162 atoms): 2,107 to 5,176 s each on 4 vCPUs (AMD EPYC, Intel Xeon).", "r²SCAN relaxation, 128 runs (162 atoms): 114 to 849 s each on 16 vCPUs (AMD EPYC, Intel Xeon).", "HSE06 single point, 4 runs (162 atoms): 663 to 802 s each on 16 vCPUs (Intel Xeon)."]}